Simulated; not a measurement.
{"formula": "C20H16Br2", "space_group": "P-1", "property": "electric field gradients and quadrupole couplings", "method": {"name": "r²SCAN+rVV10", "program": "dft", "known_error": "In our tests on 74 crystals, 83 quadrupole couplings of various elements lay typically 10% from the measured ones, and within 25% four times in five, though small ones can be far off."}, "notes": ["The gradients are for atoms at rest. Vzz is the tensor's principal value of largest size. A coupling is the size of eQVzz/h, for the isotope's tabulated quadrupole moment Q (Stone, IAEA, INDC(NDS)-0833, 2021). A site's number counts its element's sites in the structure's order.", "Our tests had no ²H. Where water or a CH₃, NH₃ or NH₄ group turns, a measured coupling is an average, and can be far smaller.", "The remaining notes are on the crystal's structure and ground state.", "In a crystal of molecules, the gap in r²SCAN+rVV10 was typically 35 to 45% narrower than by G₀W₀ in our tests."], "values": {"sites": {"C1": {"Vzz_1e21_V_per_m2": 2.76, "asymmetry": 0.21}, "C2": {"Vzz_1e21_V_per_m2": 2.6, "asymmetry": 0.38}, "C3": {"Vzz_1e21_V_per_m2": 2.86, "asymmetry": 0.12}, "C4": {"Vzz_1e21_V_per_m2": 3.02, "asymmetry": 0.17}, "C5": {"Vzz_1e21_V_per_m2": 2.51, "asymmetry": 0.36}, "C6": {"Vzz_1e21_V_per_m2": 2.18, "asymmetry": 0.56}, "C7": {"Vzz_1e21_V_per_m2": 3.09, "asymmetry": 0.1}, "C8": {"Vzz_1e21_V_per_m2": 2.67, "asymmetry": 0.25}, "C9": {"Vzz_1e21_V_per_m2": 3.12, "asymmetry": 0.12}, "C10": {"Vzz_1e21_V_per_m2": 4.99, "asymmetry": 0.22}, "H1": {"Vzz_1e21_V_per_m2": 2.86, "asymmetry": 0.06, "isotope": "2H", "quadrupole_coupling_size_MHz": 0.197, "highest_NQR_line_MHz": 0.151}, "H2": {"Vzz_1e21_V_per_m2": 2.8, "asymmetry": 0.06, "isotope": "2H", "quadrupole_coupling_size_MHz": 0.194, "highest_NQR_line_MHz": 0.148}, "H3": {"Vzz_1e21_V_per_m2": 2.81, "asymmetry": 0.07, "isotope": "2H", "quadrupole_coupling_size_MHz": 0.194, "highest_NQR_line_MHz": 0.149}, "H4": {"Vzz_1e21_V_per_m2": 2.89, "asymmetry": 0.06, "isotope": "2H", "quadrupole_coupling_size_MHz": 0.2, "highest_NQR_line_MHz": 0.153}, "H5": {"Vzz_1e21_V_per_m2": 2.9, "asymmetry": 0.06, "isotope": "2H", "quadrupole_coupling_size_MHz": 0.2, "highest_NQR_line_MHz": 0.153}, "H6": {"Vzz_1e21_V_per_m2": 2.8, "asymmetry": 0.03, "isotope": "2H", "quadrupole_coupling_size_MHz": 0.193, "highest_NQR_line_MHz": 0.147}, "H7": {"Vzz_1e21_V_per_m2": 2.74, "asymmetry": 0.02, "isotope": "2H", "quadrupole_coupling_size_MHz": 0.189, "highest_NQR_line_MHz": 0.143}, "H8": {"Vzz_1e21_V_per_m2": 2.88, "asymmetry": 0.06, "isotope": "2H", "quadrupole_coupling_size_MHz": 0.199, "highest_NQR_line_MHz": 0.152}, "Br": {"Vzz_1e21_V_per_m2": 69.9, "asymmetry": 0.02, "Vzz_axis": "towards a neighbouring C", "isotope": "79Br", "quadrupole_coupling_size_MHz": 522, "highest_NQR_line_MHz": 261}}}, "structure": {"cell": {"a": 4.231, "b": 7.487, "c": 12.464, "alpha": 94.97, "beta": 98.7, "gamma": 95.92}, "sites": [["C", "2i", -0.0026, 0.315, 0.4816], ["C", "2i", 0.0329, 0.6094, 0.4143], ["C", "2i", 0.0303, 0.422, 0.3976], ["C", "2i", 0.0524, 0.1844, 0.8553], ["C", "2i", 0.0751, 0.7276, 0.3273], ["C", "2i", 0.1091, 0.3032, 0.778], ["C", "2i", 0.1821, 0.9628, 0.169], ["C", "2i", 0.3064, 0.8796, 0.3511], ["C", "2i", 0.3614, 0.9959, 0.2734], ["C", "2i", 0.3748, 0.4522, 0.8095], ["H", "2i", 0.0013, 0.1703, 0.4665], ["H", "2i", 0.0589, 0.3588, 0.3185], ["H", "2i", 0.1991, 0.21, 0.9356], ["H", "2i", 0.227, 0.0521, 0.1077], ["H", "2i", 0.4528, 0.9011, 0.4314], ["H", "2i", 0.4558, 0.5134, 0.7412], ["H", "2i", 0.4244, 0.5859, 0.1356], ["H", "2i", 0.4517, 0.8904, 0.707], ["Br", "2i", 0.2372, 0.6568, 0.899]], "relaxed_in": "r²SCAN+rVV10", "starting_structure": "a measured one from the Crystallography Open Database"}, "ground_state": {"method": "r²SCAN+rVV10", "program": "dft", "energy_above_hull_meV_per_atom": 137, "magnetic_order": "none"}, "notes_on_the_results": {"notes": ["By Löwdin's projections, Br's p orbital along the axis of Vzz holds 1.25 electrons, and the two across it 1.96 each on average. These counts move charge from anions to cations, so they compare only between sites with like neighbours, and to about 0.03 electron. In our tests such counts followed large changes of a gradient, but not always those of about 10%."]}, "run_times": {"this_property": ["r²SCAN+rVV10 single point with electric field gradients (38 atoms, 108 k-points): 11 s on 16 vCPUs (AMD EPYC).", "r²SCAN+rVV10 single point (38 atoms, 108 k-points): 21 s on 16 vCPUs (AMD EPYC).", "Together these used 8.5 vCPU-minutes."]}}